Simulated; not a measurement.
{"molecule": "PH2", "what": "The cross section and rate for the ionisation of phosphorus dihydride by electrons, with its polarisability, in the gas", "formula": "H2P", "about": "Each species is calculated as one molecule in vacuum, in its lowest form found. Molecules are chosen to fill series, and some have never been made.", "series": ["The ions of MH2, in the gas", "The ions of PHX, in the gas", "The ions of PX2, in the gas", "The ions of PHₙ, in the gas", "The ions of PH₂₋ₙMeₙ, in the gas", "The ions of PH₂₋ₙEtₙ, in the gas", "The ions of PH₂₋ₙ(CF3)ₙ, in the gas", "The ions of PH₂₋ₙ(vinyl)ₙ, in the gas", "The ions of PH₂₋ₙ(SiH3)ₙ, in the gas", "The ions of PH₂₋ₙFₙ, in the gas", "The ions of PH₂₋ₙClₙ, in the gas", "The ions of PH₂₋ₙBrₙ, in the gas", "The ions of PH₂₋ₙIₙ, in the gas", "The ions of PH₂₋ₙ(NH2)ₙ, in the gas", "The ions of PH₂₋ₙ(NMe2)ₙ, in the gas", "The ions of PH₂₋ₙ(OH)ₙ, in the gas", "The ions of PH₂₋ₙ(OMe)ₙ, in the gas"], "method": {"structure": "The lowest form found of the neutral, a doublet, from starts that the learned potential OrbMol-v2 proposed. It was relaxed in ωB97X-D3(BJ), in PySCF.", "cross_section": "The binary-encounter-Bethe (BEB) model of Kim and Rudd (Phys. Rev. A 50, 3954), a formula with no fitted constant, on the binding and kinetic energies of Hartree–Fock orbitals from PySCF 2.15.1. Those are in def2-TZVP. The level with the largest share (96%) of the orbital that ωB97X-D3(BJ)'s ion lacks is moved to ωB97M-V's vertical ionisation energy, as is any that lies above that, and the others keep Hartree–Fock's energies, which are often too deep. The rates depend strongly on those levels, so they're rougher than the peak. It's the total over all the ions that a collision gives, but leaves out excitation followed by autoionisation. Orbitals of like energies are listed together. Atoms beyond Ne have that basis uncontracted, and SBKJC core potentials, after Huo and Kim (Chem. Phys. Lett. 319, 576). Ionisation from those cores is left out.", "on_G₀W₀'s_levels": "The same sum, on ωB97X-D3(BJ)'s orbitals in that basis, with their binding energies from PySCF's G₀W₀ (density-fitted, by analytic continuation), and with no level moved. Each estimates a band of the photoelectron spectrum, without spin–orbit coupling, though beyond about 20 eV a real band often breaks up into satellites. Levels that DFT puts deeper than 40 eV only keep DFT's energies, and are marked so. A level's make-up is Löwdin's, in the free atoms' orbitals. Each spin has levels of its own, which only roughly stand for the ion's multiplets.", "dipole_and_polarisability": "ωB97M-V without its VV10 term, in PySCF, with all electrons in x2c-TZVPPall and diffuse functions. The polarisability is the electronic part alone, from the dipole in small static fields."}, "checks_against_measurements": ["On 13 measured peak cross sections of main-group molecules (etchants, CO2 and halides of Si, Ga, Ge and Sn), BEB on Hartree–Fock's levels is off by a mean of 1.54 Å² (20.6%), and it misses the limits that were set beforehand (20% in values, 50% in their differences, and 85% of those with the right sign). Its mean signed error is -9.8%, and its largest is 3.71 Å². Its differences between related molecules are 38% off, and 10 of the 11 that are clearly not zero have the right sign. On those 13, BEB on G₀W₀'s levels is off by 22.7%, and misses the limits too. On 7 more (alcohols, oxides of nitrogen and C2H2), which are too few to judge, the two are off by 12.5% and 20.6%, or 16.1% and 19.5% with a rough value for SiMe4.", "The rates, and the cross sections away from the peak, aren't checked.", "On 240 measured photoelectron bands up to 20 eV, of 50 small closed-shell molecules with no metal (matched in order), G₀W₀ is off by a mean of 0.24 eV (1.6%) and at most 1.0 eV, which passes the limit of 3% that was set beforehand. On 58 measured first bands of closed shells, many with heavy atoms, G₀W₀ is off by a mean of 0.15 eV (1.3%) and at most 0.5 eV, which passes the limit of 3% that was set beforehand. Radicals' aren't checked.", "On 16 measured polarisabilities (of hydrides, halides, three metallocenes and OsO4), ωB97M-V is off by a mean of 0.31 Å³ (3.6%), which passes the limit of 6% that was set beforehand, as do its trends. It had no case like this one, so this counts as unchecked."], "vertical_ionisation_energy_eV": {"ωB97M-V": 9.68, "PBE0-D3(BJ)": 9.99, "r²SCAN-D4": 10.16, "B2GP-PLYP-D3(BJ)": 9.79, "CCSD(T)": 9.79}, "Hartree–Fock_orbitals_[binding_eV,kinetic_eV,electrons]": [[10.2, 14.5, 1, "moved to the ionisation energy"], [11.0, 14.2, 1], [11.7, 14.9, 1], [14.2, 16.6, 2], [21.4, 10.7, 1], [23.3, 10.1, 1]], "BEB_cross_section_Å²": {"10 eV": 0.0336, "12 eV": 0.345, "15 eV": 1.11, "20 eV": 2.32, "30 eV": 3.77, "50 eV": 4.62, "70 eV": 4.6, "100 eV": 4.23, "200 eV": 3.09, "500 eV": 1.7, "1000 eV": 1.0}, "its_peak": {"eV": 58, "Å²": 4.66}, "BEB_rate_coefficient_for_Maxwellian_electrons_m³_per_s": {"kT = 2 eV": {"value": 1.8e-16, "with_the_methods'_highest_and_lowest_ionisation_energies": [1.5e-16, 1.8e-16]}, "kT = 3 eV": {"value": 1.4e-15, "with_the_methods'_highest_and_lowest_ionisation_energies": [1.3e-15, 1.4e-15]}, "kT = 5 eV": {"value": 8.4e-15, "with_the_methods'_highest_and_lowest_ionisation_energies": [7.9e-15, 8.4e-15]}, "kT = 10 eV": {"value": 3.9e-14, "with_the_methods'_highest_and_lowest_ionisation_energies": [3.7e-14, 3.9e-14]}}, "on_G₀W₀'s_levels": {"G₀W₀_levels_[binding_eV,kinetic_eV,electrons,make-up]": [[9.9, 14.6, 1, "99% P 3p"], [11.1, 14.6, 1, "65% P 3p, 21% P 3s"], [11.7, 15.0, 1, "64% P 3p"], [13.9, 16.6, 2, "52% H 1s, 44% P 3p"], [20.0, 10.5, 1, "60% P 3s, 37% H 1s"], [20.9, 10.2, 1, "65% P 3s, 32% H 1s"]], "BEB_cross_section_Å²": {"10 eV": 0.0142, "12 eV": 0.305, "15 eV": 1.08, "20 eV": 2.3, "30 eV": 3.85, "50 eV": 4.73, "70 eV": 4.7, "100 eV": 4.32, "200 eV": 3.15, "500 eV": 1.73, "1000 eV": 1.02}, "its_peak": {"eV": 58, "Å²": 4.76}, "BEB_rate_coefficient_for_Maxwellian_electrons_m³_per_s": {"kT = 2 eV": 1.7e-16, "kT = 3 eV": 1.4e-15, "kT = 5 eV": 8.3e-15, "kT = 10 eV": 3.9e-14}, "agreement": "Its first level, at 9.86 eV, is 2% above ωB97M-V's vertical ionisation energy. Its peak is 2% above that on Hartree–Fock's levels, and its rate at kT = 3 eV is 4% below theirs."}, "in_ωB97M-V": {"dipole_moment_D": 0.48, "mean_polarisability_Å³": 4.44}, "atoms_in_ωB97X-D3(BJ)_Å": "P 0.000 0.000 0.000; H -0.334 -0.280 1.351; H 1.153 -0.826 0.059", "run_times": ["ωB97X-D3(BJ) relaxations of a neutral species, with its vibrations, and its single points in four functionals and with spin–orbit coupling, and its ions at that structure, its Hartree–Fock orbitals and its dipole in small fields, in PySCF (3 atoms): 41 s on 4 vCPUs (AMD EPYC).", "ωB97X-D3(BJ) single points of a neutral and its cation, with the neutral's Hartree–Fock orbitals and G0W0 levels, in PySCF (3 atoms): 9 s on 4 vCPUs (AMD EPYC)."]}